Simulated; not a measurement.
{"formula": "SrCaLa2Co", "space_group": "P4/mmm", "property": "optical response and colour of a metal", "method": {"name": "r²SCAN", "program": "dft", "known_error": "In our tests on 21 metals, its reflectance near 633 nm missed the measured one by 4 percentage points in the median, but by 19 to 28 in copper, TiN and AuAl₂, and in an earlier test by 38 in VN."}, "notes": ["The spectrum is that of independent particles, without local fields or spin–orbit coupling. The free electrons' damping isn't calculated, but taken as 0.1 eV. The transitions between bands are smeared by 0.1 eV, and their lifetimes, which would smooth peaks and dips, are left out.", "A reflectance is a flat surface's at normal incidence, and the colour is that of its mirror reflection in daylight. They and ε are means over polarisations. The film is free-standing and has that mean ε, and the sunlight is AM1.5G. The sphere is far smaller than the wavelength, and a value for a range is a mean over photon energy. The dip is the lowest clear local minimum from 390 to 750 nm, and its place is only rough.", "r²SCAN misplaces the f levels of La, so the transitions from or to them are unreliable.", "The lowest plasmon is taken as the first energy at which ε₁ rises through zero with an ε₂ under 2, or under 5 if that zero is sharp. The strongest peak of energy loss can lie far higher. Over 8 eV ε₁ often grazes zero, so the plasmon can be many eV wide, and another zero could have counted. Its energy hasn't been tested against measurement.", "The remaining notes are on the crystal's structure and ground state.", "r²SCAN puts the magnetic metals Cr, Fe and Co too low in energy beside many of their compounds, so one that has been made can seem unstable, most of all where that element is among its competing phases."], "structure": {"cell": {"a": 5.383, "c": 6.254}, "sites": [["Sr", "1a", 0, 0, 0], ["Ca", "1c", 0.5, 0.5, 0], ["La", "2e", 0, 0.5, 0.5], ["Co", "1b", 0, 0, 0.5]], "relaxed_in": "r²SCAN", "starting_structure": "a calculated one from the Alexandria database"}, "values": {"unscreened_plasma_energy_of_free_electrons_eV": 2.76, "polarisation_of_plasmon_and_onset": "none, as they are those of the mean ε", "lowest_plasmon_eV": 9.74, "interband_onset_eV": null, "reflectance_percent": {"450 nm": 52, "550 nm": 57, "633 nm": 56, "650 nm": 56}, "permittivity_at_633_nm": {"ε1": -3.9, "ε2": 16}, "dip_in_reflectance": {"wavelength_nm": 410, "reflectance_percent": 51}, "interband_ε2": {"0.5 eV": 64, "0.75 eV": 37, "1 eV": 34, "1.25 eV": 27, "1.5 eV": 18, "2 eV": 15, "3 eV": 8.0, "5 eV": 2.9}, "plasmonic_quality_−ε1/ε2_at_633_nm": 0.24, "colour_CIELAB": {"L*": 80, "a*": -2, "b*": 4, "C*": 5}, "sunlight_absorbed_by_an_opaque_piece_percent": 41, "daylight_through_a_10_nm_film_percent": 30, "width_of_hyperbolic_range_eV": 0.0, "absorption_of_a_small_sphere_in_water_um2_per_um3": {"400 to 700 nm": 26, "700 to 1350 nm": 6.7}, "mean_interband_ε2_from_800_to_2500_nm": 33}, "ground_state": {"method": "r²SCAN", "program": "dft", "energy_above_hull_meV_per_atom": 124, "magnetic_order": "none"}, "notes_on_the_results": {"notes": ["The free electrons' plasma energy is 2.76 eV (2.8 across c and 2.7 along c). With the transitions between bands, the lowest plasmon lies at 9.74 eV, where the mean ε₁ rises through zero and ε₂, with the free electrons' part, is 0.51. By axis, the lowest plasmons are: none under 8 eV (a zero at 0.86 eV is too damped) across c and 4.64 eV along c.", "The mean ε₂ of the transitions between bands is already over 1 at 0.3 eV, the lowest energy that is looked at, so no onset is given. A clear window, in which it stays under 1 just above the plasmon, is looked for only where the plasmon lies under 5 eV.", "At 633 nm, depending on the polarisation, it reflects 58% across c and 52% along c, a contrast of 6 points.", "The absorption of a small sphere of it in water has no strong, clear peak between 0.5 and 5 eV, but rises to 133 μm² per μm³ by 5 eV. The sphere's plasmon needs ε₁ near −3.5 and a small ε₂.", "From 4.64 eV to 6.89 eV, ε₁ is negative for one polarisation and positive for another, and that is the widest of several such stretches. But to count as hyperbolic it has to be larger in size than ε₂ in both, and no such range is 0.05 eV wide. Within that stretch it comes nearest at 5.40 eV, where ε is −2.1 + 2.1i across c and 1.0 + 2.4i along c."]}, "run_times": {"this_property": ["r²SCAN single point with independent-particle optics (5 atoms, 320 k-points, 80-point k-mesh for the optics, 119 bands, k·p interpolation between the k-points): 82 s on 4 vCPUs (Intel Xeon)."]}}